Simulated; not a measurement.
{"formula": "MgF2", "space_group": "P4_2/mnm", "property": "relaxed structure and ground state", "method": {"name": "optB86b-vdW", "program": "VASP 6.6.1", "in_general": "The crystal is relaxed with density functional theory in VASP, a plane-wave PAW code, using optB86b-vdW, a nonlocal van der Waals functional, with spin. DFT starts from a learned potential's guess (PET-MAD or PET-OMat) where that lies near the starting structure, and from the starting structure too where the guess goes far. A few collinear magnetic orders are tried wherever a moment survives, and the relaxation keeps the starting symmetry unless such an order lowers it. All this is at 0 K, for perfectly ordered crystals, without zero-point energy, spin–orbit coupling or a Hubbard U. VASP gives the energies, forces and stresses, and our own optimiser moves the atoms and the cell, with the stress corrected for the finite cutoff."}, "structure": {"cell": {"a": 4.657, "c": 3.074}, "sites": [["Mg", "2a", 0, 0, 0], ["F", "4f", 0.303, 0.303, 0]], "relaxed_in": "optB86b-vdW", "starting_structure": "a measured one from the Crystallography Open Database", "before_relaxation": {"space_group": "P4_2/mnm", "cell": {"a": 4.625, "c": 3.052}, "sites": [["Mg", "2a", 0, 0, 0], ["F", "4f", 0.303, 0.303, 0]]}}, "values": {"volume_Å3_per_atom": 11.11, "density_g_per_cm3": 3.1, "formation_energy_eV_per_atom": -3.694, "band_gap_eV": 7.03, "least_direct_gap_eV": 7.03, "magnetic_order": "none"}, "measured": ["Measured at an unlisted temperature: a = 4.625 Å and c = 3.052 Å (Baur, Acta Crystallographica, 1956; COD 9007434). The relaxed volume is 2.1% larger. In the measured cell, the relaxed fractional coordinates put every atom within 0.01 Å of its measured place."], "notes_on_the_results": {"notes": ["Relaxed MgF₂: space group P4_2/mnm, 6 atoms in the primitive cell, 11.11 Å³ per atom, 3.10 g/cm³", "Neighbours: Mg has 6 F (2 at 2.00 and 4 at 2.01 Å) [MgF₆ octahedron, angles 80 to 100°]. F has 3 Mg (1 at 2.00 and 2 at 2.01 Å). The shortest Mg–Mg distance is 3.07 Å.", "Formation energy: −3.694 eV per atom, from hcp Mg (space group P6_3/mmc) and F₂ molecules.", "Magnetism: no moments survive from a start with parallel spins.", "Band gap (optB86b-vdW): 7.03 eV, direct, at Γ."]}, "run_times": {"this_calculation": ["VASP, optB86b-vdW single point, 2 runs (6 atoms): 19 s (72 k-points, spin-polarised, light settings) and 35 s (300 k-points) on 16 vCPUs (AMD EPYC).", "The learned potential PET-OMat, finite-difference Hessian to precondition DFT's relaxation (6 atoms): 7 s on 4 vCPUs (Intel Xeon).", "VASP, optB86b-vdW relaxation (6 atoms, 72 k-points, 3 steps): 39 s on 16 vCPUs (AMD EPYC).", "VASP, optB86b-vdW single point with band energies (6 atoms, 128 k-points, bands at 111 k-points): 38 s on 16 vCPUs (AMD EPYC).", "Together these used 35 vCPU-minutes."]}}